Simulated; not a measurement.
{"formula": "Y2HfS5", "space_group": "Cmcm", "property": "refractive index and optical absorption", "method": {"name": "r²SCAN+rVV10 by independent particles, moved to HSE06's gap, without excitons, local fields, phonons or spin–orbit coupling", "program": "dft", "known_error": "In our tests on 54 crystals with direct gaps over 1.2 eV, it missed the refractive index measured below the gap by 3% on average, while Abbe numbers were about a quarter too high, and absorption near the edge was often only half the measured."}, "notes": ["The onsets share the error of HSE06's gap. In our tests on 150 semiconductors to which it gave 1 to 4 eV, HSE06 missed the measured gap by 0.3 eV on average, and was up to about 1 eV too narrow in ionic ones.", "The remaining notes are on the crystal's structure and ground state.", "The gap in r²SCAN+rVV10 is typically 20 to 30% too narrow, by our tests."], "values": {"refractive_index_at_long_wavelengths": 2.38, "electronic_permittivity": 5.65, "refractive_index_at_589_nm": 2.54, "refractive_index_at_589_nm_by_polarisation": {"along a": 2.48, "along b": 2.53, "along c": 2.6}, "birefringence_at_long_wavelengths": 0.092, "birefringence_at_589_nm": 0.118, "abbe_number": 11, "onset_of_direct_absorption_at_1_per_μm_eV": 3.1, "onset_above_band_gap_eV": 0.38, "onset_of_direct_absorption_at_10_per_μm_eV": 3.36, "direct_absorption_at_589_nm_per_μm": 0, "efficiency_of_an_ideal_solar_cell_0.5_μm_thick_by_direct_absorption_percent": 3.2}, "structure": {"cell": {"a": 5.177, "b": 12.996, "c": 12.648}, "sites": [["Y", "8f", 0, 0.1456, 0.0621], ["Hf", "4c", 0, 0.8082, 0.25], ["S", "4c", 0, 0.2659, 0.25], ["S", "8f", 0, 0.0493, 0.6231], ["S", "8f", 0, 0.31, 0.5842]], "relaxed_in": "r²SCAN+rVV10", "starting_structure": "a calculated one from the Alexandria database"}, "ground_state": {"method": "r²SCAN+rVV10", "program": "dft", "energy_above_hull_meV_per_atom": 116, "magnetic_order": "none"}, "notes_on_the_results": {"notes": ["Every transition is moved up by 0.63 eV, which makes the least direct gap 2.99 eV, as in HSE06. The band gap in HSE06 is 2.72 eV, and without phonons nothing is absorbed between the two.", "The transition across r²SCAN+rVV10's least direct gap, at Γ, is weak: its Kane energy 2|p|²/m is 0.22 eV, as a mean over polarisations (0.66 along a, 0.00 along b and 0.00 along c). The first transition at that point whose mean Kane energy is 1 eV or more lies 0.72 eV higher.", "Some polarisation reaches 1 per μm at 3.08 eV, and at 3.34 eV all of them do, a spread of 0.26 eV. By axis, it is first reached at 3.10 eV along a, 3.34 eV along b and 3.08 eV along c.", "Up to 10 eV, the mean ε₂, smoothed by 0.1 eV, has peaks of 8.2 at 4.4 eV and 6.7 at 7.7 eV.", "Sunlight (AM1.5G) offers 3.8 mA/cm² above the band gap of 2.72 eV, of which a film 500 nm thick on a mirror, with no reflection at its front, absorbs 1.4 by direct transitions. With only the radiative loss of a perfect absorber with that gap, a film's efficiency would be 3.2%.", "The remaining notes are on the crystal's structure and ground state.", "The crystal lies 116 meV per atom above another structure of this formula, a measured one (COD 2106527) in space group Pnma."]}, "run_times": {"this_property": ["HSE06 single point with band energies (16 atoms, 24 k-points, bands at 5 k-points): 16 s on 16 vCPUs (AMD EPYC).", "r²SCAN+rVV10 single point with independent-particle optics (16 atoms, 48 k-points, 24-point k-mesh for the optics, 185 bands, k·p interpolation between the k-points): 1.8 min on 4 vCPUs (Intel Xeon).", "r²SCAN+rVV10 single point with independent-particle optics (16 atoms, 48 k-points, 1 k-point for the optics, 59 empty bands): 47 s on 4 vCPUs (Intel Xeon).", "Together these used 15 vCPU-minutes."]}}